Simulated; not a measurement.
{"formula": "Sr2PuHfN4", "space_group": "P2/m", "property": "band gap", "method": {"name": "HSE06, without phonons or spin–orbit coupling", "program": "dft", "known_error": "We have no test on such magnets, and in our tests on four magnetic dioxides of actinides HSE06 missed the measured gap by 0.3 eV on average."}, "notes": ["HSE06 with spin–orbit coupling isn't set up here for magnets.", "Spin–orbit coupling, which is left out, splits a partly filled f shell, and may change this gap markedly.", "Coordinates of k are in the reciprocal axes of the conventional cell.", "The remaining notes are on the crystal's structure and ground state.", "A partly filled 5f shell has several states in r²SCAN, and a calculation can end in one that is up to 0.1 eV per atom above the lowest, with another gap and another ranking of the magnetic orders. In our tests, r²SCAN's volumes for metals with moments on plutonium ran from 6% too small to 10% too large.", "The ground state's moments on plutonium are the spins alone, without the orbital moments that spin–orbit coupling brings. The real moments on plutonium, and their order, may be quite different, and in many such metals they vanish.", "DFT can miss strong correlation in the 5f bands of plutonium, so the real states at the Fermi level may be quite different.", "r²SCAN can give a metal moments that are too large, or that the real one lacks, and can choose the wrong order."], "caution": "The crystal's structure or ground state is in some doubt; see the notes after the results.", "structure": {"cell": {"a": 5.993, "b": 3.463, "c": 6.239, "beta": 108.48}, "sites": [["Sr", "1a", 0, 0, 0], ["Sr", "1e", 0.5, 0.5, 0], ["Pu", "1f", 0, 0.5, 0.5], ["Hf", "1g", 0.5, 0, 0.5], ["N", "2m", 0.2459, 0, 0.6997], ["N", "2n", 0.2753, 0.5, 0.3]], "relaxed_in": "r²SCAN", "starting_structure": "a calculated one from the Alexandria database"}, "values": {"band_gap_eV": 0.63, "gap_type": "direct", "valence_top_at": "zone-boundary point k = (0.5, 0.5, −0.5)", "conduction_bottom_at": "zone-boundary point k = (0.5, 0.5, −0.5)", "least_direct_gap_eV": 0.63, "band_gap_with_spin_orbit_eV": null}, "ground_state": {"method": "r²SCAN", "program": "dft", "energy_above_hull_meV_per_atom": 35, "band_gap_eV": 0.0, "band_gap_with_spin_orbit_eV": 0.0, "magnetic_order": "ferromagnetic", "kind_of_order_is_decided_in_this_method": false}, "notes_on_the_results": {"notes": ["Both edges belong to the majority spin.", "The structure was relaxed as a metal's, since r²SCAN leaves it no gap.", "The remaining notes are on the crystal's structure and ground state.", "The magnetic order is undecided, since the lowest states are too close to rank with confidence.", "The gap depends on the order: in r²SCAN and on the same k-points, another state, with opposed spins and no net moment, has a gap of 0.21 eV.", "The ground state's bands, in r²SCAN, touch or overlap only slightly, and that functional can close a real gap."]}, "run_times": {"this_property": ["HSE06 single point with band energies, 3 runs (8 atoms, 128 k-points, spin-polarised): from 4.3 min to 7.5 min (both of those: bands at 3 k-points) on 16 vCPUs (Intel Xeon), summing to 19 min.", "PBEsol+U single point, 2 runs (8 atoms, 30 k-points, spin-polarised): 11 to 16 s each on 4 vCPUs (Intel Xeon).", "PBEsol+U search for the lowest filling of the orbitals (8 atoms, 30 k-points, spin-polarised, light settings): 47 s on 4 vCPUs (Intel Xeon).", "Together these used 5.2 vCPU-hours."]}}